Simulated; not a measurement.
{"formula": "GeVTe3", "space_group": "P-1", "property": "magnetic moments under pressure", "method": {"name": "r²SCAN+rVV10, from cells of slightly less and more volume with the shape and atoms relaxed, at 0 K", "program": "dft", "known_error": "In our tests of r²SCAN on three strongly magnetic metals, the net moment's fall with pressure was within 12% of the measured one in two of them, but three times too small in YFe₂, and in 29 crystals whose d ln m/d ln V was 1 or more, another meta-GGA found no magnetic order in half, and typically differed by a factor of two in the rest."}, "notes": ["Its molecules, chains or layers are only weakly bound to one another, so the modulus, and any slope per GPa, is rough.", "The values leave out spin–orbit coupling.", "The remaining notes are on the crystal's structure and ground state.", "r²SCAN+rVV10 can give a metal moments that are too large, or that the real one lacks, and can choose the wrong order."], "caution": "Some of these results are doubtful; see the notes after them.", "structure": {"cell": {"a": 6.874, "b": 6.901, "c": 7.894, "alpha": 116.16, "beta": 90.18, "gamma": 119.18}, "sites": [["Ge", "2i", 0.0592, 0.1176, 0.1755], ["V", "2i", 0.3403, 0.6597, 0.0033], ["Te", "2i", 0.0807, 0.5321, 0.2529], ["Te", "2i", 0.2745, 0.189, 0.7381], ["Te", "2i", 0.4509, 0.1668, 0.2498]], "relaxed_in": "r²SCAN+rVV10", "starting_structure": "a calculated one from the Alexandria database"}, "values": {"log_moment_slope_with_log_volume": null, "hydrostatic_bulk_modulus_GPa": 20.9}, "ground_state": {"method": "r²SCAN+rVV10", "program": "dft", "energy_above_hull_meV_per_atom": 44, "magnetic_order": "antiferromagnetic", "kind_of_order_is_decided_in_this_method": false}, "notes_on_the_results": {"notes": ["With 2% less and more volume (steps of 0.02 in ln V), and the shape and atoms relaxed, in the same magnetic order, the pressure changes by +0.42 and −0.41 GPa, which is a bulk modulus of 20.9 GPa. Each 1% of volume changes a by 0.16%, b by 0.15% and c by 0.64%, and the angles too.", "The integral of the spin density's size, which is 0.53 μB per atom, changes by +2.33% when squeezed and by −1.28% when stretched. Those make no single slope, as where the spin state changes. The squeezed side alone gives a d ln m/d ln V of −1.16 and the stretched side −0.64, and neither counts as a result.", "The remaining notes are on the crystal's structure and ground state.", "The magnetic order is undecided, since the lowest states are too close to rank with confidence.", "The ground state's bands, in r²SCAN+rVV10, touch or overlap only slightly, and that functional can close a real gap.", "Spin–orbit coupling takes the ground state's density of states at the Fermi level from 0.09 to 0.23 per eV per atom."]}, "run_times": {"this_property": ["r²SCAN+rVV10 relaxation in a fixed cell, 11 runs (20 atoms, 168 k-points, spin-polarised): from 2.2 min (3 steps) to 4.1 min (6 steps) on 16 vCPUs (AMD EPYC), summing to 31 min."]}}